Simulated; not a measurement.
{"formula": "Mg3AgZn2", "space_group": "P4/mmm", "property": "Bader charges", "method": {"name": "r²SCAN, with Bader's analysis of the density", "program": "our DFT code", "known_error": "In our tests on over 100 crystals, our DFT code's and VASP's mean charges of an element differed by 0.01 e in the median, and by about 0.3 e at most, in perchlorates, where our DFT code's match a calculation with all the electrons."}, "notes": ["A Bader charge is not an oxidation state: in a salt it's usually smaller, and in an alloy it also counts how the atoms share the space.", "Our own script averages the atoms' charges, and gives any maximum of the density on a bond between two like atoms of a non-metal or metalloid to those atoms.", "Electrons between the atoms, as in an electride, count as an atom's unless the density has a maximum there."], "values": {"mean_charges_e": {"Mg": 1.55, "Ag": -1.61, "Zn": -1.51}, "mean_basin_volumes_Å3": {"Mg": 6.4, "Ag": 30.0, "Zn": 28.2}}, "structure": {"cell": {"a": 3.307, "c": 9.647}, "sites": [["Mg", "1a", 0, 0, 0], ["Mg", "2g", 0, 0, 0.3305], ["Ag", "1d", 0.5, 0.5, 0.5], ["Zn", "2h", 0.5, 0.5, 0.1638]], "relaxed_in": "r²SCAN", "starting_structure": "a calculated one from the Alexandria database"}, "ground_state": {"method": "r²SCAN", "program": "our DFT code", "energy_above_hull_meV_per_atom": 45, "magnetic_order": "none"}, "run_times": {"this_property": ["Our DFT code, r²SCAN single point with Bader charges (6 atoms, 864 k-points): 23 s on 4 vCPUs (Intel Xeon)."]}}